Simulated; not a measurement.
{"formula": "NdGaO3", "space_group": "Pnma", "property": "relaxed structure and ground state", "method": {"name": "PBE+D3", "program": "our DFT code", "in_general": "The crystal is relaxed with density functional theory in our DFT code, a plane-wave PAW code, using PBE+D3, with spin. That is PBE, a GGA functional, with the D3(BJ) correction for dispersion forces. DFT starts from a learned potential's guess (PET-MAD or PET-OMat) where that lies near the starting structure, and from the starting structure too where the guess goes far. A few collinear magnetic orders are tried wherever a moment survives, and the relaxation keeps the starting symmetry unless such an order lowers it. All this is at 0 K, for perfectly ordered crystals, without zero-point energy, spin–orbit coupling or a Hubbard U.", "caveats": ["Holding 4f in the core can leave false steps in formation energy against La and Lu, which keep it in the valence. We haven't measured them in PBE+D3. A frozen 4f shell overstates the lanthanides' contraction. In our r²SCAN tests against measured cells, insulators' volumes were typically 2% too large with Pr or Nd and 1 to 2% too small with Dy to Tm, against 0.5% too large with Y, La or Lu.", "Our PAW files hold the 4f electrons of Nd in the core, as those of a trivalent ion, so its 4f moments and levels are left out unless a method treats that shell by name."]}, "notes": ["Nd is calculated as trivalent, with its 4f electrons held in the core, so their moment and levels are left out. Its PAW file is pslibrary's, regenerated by Quantum ESPRESSO 7.5's atomic code with an added f projector that was set by agreement with VASP.", "Holding 4f in the core can leave false steps in formation energy against La and Lu, which keep it in the valence. We haven't measured them in PBE+D3. A frozen 4f shell overstates the lanthanides' contraction. In our r²SCAN tests against measured cells, insulators' volumes were typically 2% too large with Pr or Nd and 1 to 2% too small with Dy to Tm, against 0.5% too large with Y, La or Lu."], "structure": {"cell": {"a": 5.57, "b": 7.754, "c": 5.442}, "sites": [["Nd", "4c", 0.0504, 0.25, 0.4875], ["Ga", "4a", 0, 0, 0], ["O", "4c", 0.4795, 0.25, 0.5853], ["O", "8d", 0.2078, 0.5455, 0.7087]], "relaxed_in": "PBE+D3", "starting_structure": "a measured one from the Crystallography Open Database", "before_relaxation": {"space_group": "Pnma", "cell": {"a": 5.495, "b": 7.687, "c": 5.418}, "sites": [["Nd", "4c", 0.0427, 0.25, 0.4909], ["Ga", "4a", 0, 0, 0], ["O", "4c", 0.4819, 0.25, 0.5803], ["O", "8d", 0.2092, 0.5426, 0.7098]]}}, "values": {"volume_Å3_per_atom": 11.75, "density_g_per_cm3": 7.4, "formation_energy_eV_per_atom": -2.706, "band_gap_eV": 3.65, "least_direct_gap_eV": 3.77, "magnetic_order_without_4f_moments": "none"}, "measured": ["Measured at an unlisted temperature: a = 5.495 Å, b = 7.687 Å and c = 5.418 Å (Vasylechko et al., Journal of Alloys and Compounds 297, 46, 2000; COD 1522094). The relaxed volume is 2.7% larger. In the measured cell, the relaxed fractional coordinates put every atom within 0.05 Å of its measured place."], "notes_on_the_results": {"notes": ["Relaxed NdGaO₃: space group Pnma, 20 atoms in the primitive cell, 11.75 Å³ per atom, 7.40 g/cm³", "Neighbours: Nd has 8 O at 2.36 to 2.73 Å [2 more O at 3.14 to 3.22 Å]. Ga has 6 O (2 at 1.99, 2 at 2.00 and 2 at 2.02 Å) [GaO₆ octahedron]. O1 has 2 Ga at 2.00 Å (152° apart) and 2 Nd at 2.36 and 2.45 Å. O2 has 2 Ga at 1.99 and 2.02 Å (152° apart) and 3 Nd (1 at 2.39, 1 at 2.57 and 1 at 2.73 Å). The shortest Nd–Ga distance is 3.17 Å, Nd–Nd 3.80 Å and Ga–Ga 3.88 Å.", "Formation energy: −2.706 eV per atom, from double hcp Nd (space group P6_3/mmc), α-Ga (space group Cmce) and O₂ molecules.", "Magnetism: no moments survive from a start with parallel spins. Nd's 4f moment is left out, since its 4f electrons are held in the core.", "Band gap (PBE+D3): 3.65 eV, indirect, from the zone-boundary point k = (0.5, 0, 0.5) to Γ. The least direct gap is 3.77 eV, at Γ. Here k is in the reciprocal axes of the conventional cell."]}, "run_times": {"this_calculation": ["The learned potential PET-OMat, first guess at the structure, which DFT may not use (20 atoms): 8 s on 4 vCPUs (AMD EPYC).", "Our DFT code, PBE+D3 single point, 2 runs (20 atoms): 23 s (36 k-points, spin-polarised) and 23 s (180 k-points) on 4 vCPUs.", "Our DFT code, PBE+D3 relaxation (20 atoms, 36 k-points, 6 steps): 29 s on 4 vCPUs (AMD EPYC).", "Our DFT code, PBE+D3 single point with band energies, 2 runs (20 atoms, 36 k-points): 6 s (bands at 8 k-points) and 28 s (bands at 71 k-points) on 4 vCPUs.", "s-dftd3, D3 dispersion energies at several volumes (20 atoms): 1 s on 4 vCPUs (Intel Xeon).", "Together these used 7.9 vCPU-minutes."]}}